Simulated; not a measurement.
{"formula": "ScRhO3", "space_group": "P2_1/c", "property": "effective masses", "method": {"name": "r²SCAN without spin–orbit coupling or phonons, as the bare bands' conductivity masses, averaged over each edge's carriers at 300 K", "program": "The DFT code and BoltzTraP2 26.3.1"}, "notes": ["A carrier's mass is the harmonic mean over directions.", "The distance to the next band is the least at one k-point, among the states within 0.1 eV of the edge.", "Coordinates of k are in the reciprocal axes of the conventional cell.", "The remaining notes are on the crystal's structure and ground state.", "In our tests on compounds of Rh, Ir, Pd, Pt or Au with oxygen or a halogen, the gap in r²SCAN was typically 30 to 50% narrower than HSE06's, which may itself be too wide."], "caution": "Some of these results are doubtful; see the notes after them.", "structure": {"cell": {"a": 7.466, "b": 7.45, "c": 10.293, "beta": 133.11}, "sites": [["Sc", "4e", 0.0639, 0.2342, 0.2891], ["Sc", "4e", 0.432, 0.7409, 0.7252], ["Rh", "2a", 0, 0, 0], ["Rh", "2b", 0.5, 0, 0], ["Rh", "2c", 0, 0, 0.5], ["Rh", "2d", 0.5, 0, 0.5], ["O", "4e", 0.0734, 0.7483, 0.9643], ["O", "4e", 0.1471, 0.5452, 0.7535], ["O", "4e", 0.2139, 0.5985, 0.2535], ["O", "4e", 0.2923, 0.1009, 0.5456], ["O", "4e", 0.3484, 0.0361, 0.1081], ["O", "4e", 0.4251, 0.25, 0.3899]], "relaxed_in": "r²SCAN", "starting_structure": "a calculated one from the Materials Project"}, "values": {"electron_mass_mₑ": 5.3, "electron_masses_by_direction_mₑ": {"normal to the ab plane": 3.0, "along b": 7.5, "along a": 11}, "electron_density_of_states_mass_mₑ": 8.7, "effective_density_of_conduction_states_at_300_K_per_cm3": 6.5e+20, "conduction_bottom_at": "near k = (0.25, 0, −0.25)", "distance_to_the_next_conduction_band_eV": 0.0, "hole_mass_mₑ": 2.4, "hole_masses_by_direction_mₑ": {"at 5° from a": 1.6, "along b": 2.9, "at 5° from the normal to the ab plane": 3.7}, "hole_density_of_states_mass_mₑ": 2.3, "effective_density_of_valence_states_at_300_K_per_cm3": 8.9e+19, "valence_top_at": "Γ", "distance_to_the_next_valence_band_eV": 0.02}, "ground_state": {"method": "r²SCAN", "program": "dft", "energy_above_hull_meV_per_atom": 2, "magnetic_order": "none"}, "notes_on_the_results": {"notes": ["HSE06 puts the conduction bottom at Γ, so the electrons' masses may differ from these.", "The gap of these bands, 1.53 eV, is well under HSE06's with spin–orbit coupling, 2.96, but HSE06 can overstate the gaps of such compounds, so either may be the nearer.", "The remaining notes are on the crystal's structure and ground state.", "An estimate puts this formula's other structure higher. It rests on a stored DFT result in the DFT code's r²SCAN+rVV10, shifted by a fit to the scale of the DFT code's r²SCAN. Only the shift depends on a structure that a learned potential relaxed."], "on_the_method": {"known_error": "We have no test on bands as narrow as its electrons', whose masses depend strongly on the functional, and whose real carriers often hop as small polarons."}}, "run_times": {"this_property": ["r²SCAN single point with band energies, 5 runs (40 atoms, 3×3×3 k-mesh): from 15 s (bands at 46 k-points) to 72 s (bands at 320 k-points) on 16 vCPUs (AMD EPYC), summing to 4.4 min.", "r²SCAN single point with band energies (40 atoms, 3×3×3 k-mesh, bands at 1 k-point): 14 s on 4 vCPUs (AMD EPYC).", "BoltzTraP2, band interpolation and Boltzmann transport (40 atoms, 14 bands, 552 irreducible k-points): 6 s on 4 vCPUs (Intel Xeon).", "Together these used 72 vCPU-minutes."]}}